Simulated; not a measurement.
{"material": "amorphous B₀.₆Hf₀.₄O₁.₇ on monolayer MoTe₂", "family": "amorphous insulators on monolayer channels", "design": {"channel": "MoTe2", "host": "B", "guest": "Hf", "share": 0.4, "nitrogen": 0}, "what": "one cell of amorphous B₀.₆Hf₀.₄O₁.₇", "formula": "Hf17B26O73", "method": "Quenched from the melt with the learned potential PET-MAD, which also gave the vibrations, and relaxed with its cell in r²SCAN (our DFT code). The gap with vibrations is from one snapshot, so its difference from the gap at rest is noisy. A gap is at Γ. It passes over one filled level for every 20 anions, and up to as many empty ones that are spread over fewer than ten atoms. The optical permittivity is from r²SCAN in VASP.", "check_against_measurements": {"summary": "This method failed its check, against 20 barriers for holes by photoemission on MoS₂ and WS₂ of one or more layers. A change of insulator was 1.31 eV off (root mean square), where 0.5 was allowed and predicting no change gives 1.28. The values were 1.0 eV off, and the worst, one each of TiO₂ and ZnO, 2.5 eV. Three changes of channel on silica were 0.95 eV off, against 0.57. Six conduction edges by internal photoemission were from 0.4 eV too low to 1.4 eV too high. These figures are from before hydrogen was tethered to the anions in the melt. The channel's gap, which the barrier for electrons subtracts, is unchecked, as are the density, the permittivity and the bonds.", "properties": {}}, "caveats": ["By our own rule, a cell is partly crystallised if its cations' strongest Bragg peak is over half a perfect crystal's. Glassy ones have 0.15 to 0.4 of it, and some lie between.", "The hybrid's gaps of these glasses can miss those of real films by about 2 eV either way. Silica's is 9.9 eV against a measured 8.9 (Afanas'ev and Stesmans, 2000)."], "quench_ps": 14.7, "partly_crystallised": false, "density_g_cm3": 5.08, "optical_permittivity_zz": 2.805, "gap_ev": {"r2scan": 5.231, "hse06": 6.412, "dielectric_dependent_pbe0": 8.273, "dielectric_dependent_pbe0_with_vibrations": 7.631}, "cations": {"B": {"anions_around": 3.115, "median_bond_angstrom": 1.379}, "Hf": {"anions_around": 6.529, "median_bond_angstrom": 2.129}}, "largest_force_left_ev_angstrom": 0.026, "structure_from_learned_potential": {"lattice_angstrom": [[11.432, 0.0, 0.0], [0.0, 11.432, 0.0], [0.0, 0.0, 11.432]], "sites_fractional": [["B", 0.0231, 0.1635, 0.5188], ["O", 0.5174, 0.5884, 0.874], ["O", 0.631, 0.5197, 0.0591], ["O", 0.3198, 0.5976, 0.8046], ["O", 0.682, 0.7144, 0.7579], ["O", 0.2159, 0.5182, 0.1588], ["B", 0.9064, 0.251, 0.9157], ["B", 0.7061, 0.704, 0.6332], ["O", 0.7189, 0.2417, 0.3057], ["Hf", 0.7868, 0.1368, 0.1614], ["O", 0.4493, 0.9566, 0.9595], ["O", 0.699, 0.8042, 0.5703], ["Hf", 0.341, 0.3383, 0.1411], ["Hf", 0.2287, 0.7291, 0.8636], ["O", 0.5526, 0.9468, 0.2136], ["O", 0.5208, 0.8492, 0.7938], ["O", 0.8663, 0.7351, 0.2316], ["Hf", 0.275, 0.1234, 0.3347], ["O", 0.5982, 0.4879, 0.3202], ["O", 0.0225, 0.4313, 0.3139], ["B", 0.762, 0.5463, 0.4927], ["B", 0.1477, 0.0772, 0.9237], ["O", 0.0367, 0.2789, 0.4665], ["O", 0.4474, 0.7078, 0.4657], ["B", 0.7108, 0.3248, 0.9201], ["B", 0.2012, 0.5754, 0.5163], ["O", 0.906, 0.2371, 0.7975], ["O", 0.1298, 0.0938, 0.4802], ["O", 0.9363, 0.0625, 0.0775], ["O", 0.1973, 0.2672, 0.2568], ["O", 0.2958, 0.263, 0.4632], ["O", 0.0558, 0.9988, 0.9152], ["O", 0.7446, 0.4244, 0.866], ["O", 0.3173, 0.8723, 0.8193], ["B", 0.7009, 0.8845, 0.4818], ["Hf", 0.2268, 0.7102, 0.1574], ["O", 0.7697, 0.6193, 0.4012], ["O", 0.4424, 0.4393, 0.7509], ["O", 0.9405, 0.9376, 0.5476], ["B", 0.1355, 0.4521, 0.1049], ["B", 0.9718, 0.9757, 0.9998], ["O", 0.1965, 0.6895, 0.5515], ["Hf", 0.4468, 0.58, 0.3476], ["O", 0.4261, 0.1882, 0.2604], ["O", 0.1925, 0.1026, 0.0316], ["O", 0.8123, 0.6146, 0.057], ["Hf", 0.4601, 0.0421, 0.1067], ["B", 0.4265, 0.8955, 0.8598], ["O", 0.1213, 0.6824, 0.9981], ["O", 0.0143, 0.4723, 0.1081], ["B", 0.5457, 0.4404, 0.0741], ["B", 0.9698, 0.7237, 0.2935], ["B", 0.3717, 0.3446, 0.7457], ["Hf", 0.7296, 0.5914, 0.9034], ["O", 0.8419, 0.4477, 0.232], ["B", 0.1956, 0.2512, 0.8066], ["O", 0.0742, 0.7389, 0.7645], ["O", 0.3408, 0.7322, 0.0106], ["Hf", 0.9556, 0.7129, 0.0549], ["B", 0.9588, 0.6996, 0.7706], ["B", 0.9594, 0.4555, 0.2138], ["O", 0.3934, 0.4102, 0.2913], ["B", 0.6511, 0.9349, 0.2782], ["O", 0.1298, 0.0515, 0.2424], ["O", 0.1722, 0.9033, 0.577], ["O", 0.7958, 0.2521, 0.9731], ["O", 0.12, 0.4937, 0.54], ["O", 0.9291, 0.2259, 0.2269], ["O", 0.6189, 0.14, 0.0831], ["O", 0.6, 0.7004, 0.1903], ["O", 0.6292, 0.7525, 0.949], ["O", 0.9035, 0.6573, 0.8685], ["O", 0.0021, 0.2552, 0.9796], ["O", 0.4298, 0.2122, 0.0351], ["O", 0.596, 0.2966, 0.9351], ["O", 0.3906, 0.6506, 0.2056], ["Hf", 0.5558, 0.3141, 0.324], ["O", 0.2474, 0.7824, 0.3236], ["Hf", 0.4967, 0.6626, 0.0525], ["Hf", 0.0239, 0.7909, 0.5683], ["Hf", 0.8754, 0.3159, 0.3789], ["O", 0.7504, 0.995, 0.245], ["O", 0.1778, 0.3484, 0.0601], ["O", 0.9079, 0.1267, 0.4652], ["Hf", 0.0739, 0.1953, 0.1261], ["O", 0.3168, 0.9964, 0.2049], ["O", 0.308, 0.9979, 0.4652], ["O", 0.7985, 0.4305, 0.4839], ["O", 0.4325, 0.4724, 0.0549], ["O", 0.0093, 0.1593, 0.6402], ["O", 0.2862, 0.5333, 0.4376], ["O", 0.101, 0.3041, 0.7576], ["O", 0.1902, 0.1322, 0.8268], ["O", 0.9195, 0.8701, 0.0033], ["B", 0.5544, 0.2391, 0.0371], ["B", 0.8655, 0.0187, 0.5053], ["O", 0.7157, 0.5899, 0.5978], ["O", 0.7492, 0.9946, 0.4975], ["Hf", 0.1705, 0.3854, 0.4091], ["O", 0.5635, 0.3358, 0.134], ["B", 0.0059, 0.2338, 0.7299], ["O", 0.9912, 0.7415, 0.4075], ["B", 0.3953, 0.2767, 0.5349], ["B", 0.4266, 0.5423, 0.812], ["Hf", 0.7345, 0.6047, 0.2311], ["B", 0.606, 0.7784, 0.833], ["O", 0.3749, 0.2706, 0.6512], ["O", 0.6471, 0.8656, 0.3775], ["O", 0.5016, 0.2896, 0.486], ["O", 0.9026, 0.7098, 0.6657], ["B", 0.1953, 0.0027, 0.5186], ["O", 0.2931, 0.3177, 0.8311], ["O", 0.0544, 0.6876, 0.2143], ["Hf", 0.3094, 0.807, 0.472], ["B", 0.1978, 0.9717, 0.1782], ["O", 0.1647, 0.8773, 0.1206]]}, "structure_after_r2scan": {"lattice_angstrom": [[11.556, 0.224, 0.163], [0.224, 11.48, -0.068], [0.163, -0.068, 11.054]], "sites_fractional": [["B", 0.0341, 0.1831, 0.5258], ["O", 0.5246, 0.5876, 0.8612], ["O", 0.6273, 0.5122, 0.0563], ["O", 0.3272, 0.5942, 0.7973], ["O", 0.6999, 0.7285, 0.7741], ["O", 0.166, 0.5283, 0.2276], ["B", 0.9081, 0.2685, 0.9446], ["B", 0.7585, 0.716, 0.6493], ["O", 0.7126, 0.23, 0.3046], ["Hf", 0.7838, 0.1192, 0.1549], ["O", 0.4334, 0.954, 0.9543], ["O", 0.7249, 0.8063, 0.5725], ["Hf", 0.3311, 0.3367, 0.1038], ["Hf", 0.2287, 0.7233, 0.8606], ["O", 0.5599, 0.9231, 0.2051], ["O", 0.5225, 0.8484, 0.7889], ["O", 0.8535, 0.7171, 0.2389], ["Hf", 0.2827, 0.1256, 0.337], ["O", 0.5919, 0.4699, 0.3178], ["O", 0.0127, 0.3701, 0.2596], ["B", 0.7708, 0.54, 0.5077], ["B", 0.1553, 0.0768, 0.9151], ["O", 0.0423, 0.2837, 0.449], ["O", 0.442, 0.7005, 0.4579], ["B", 0.7103, 0.3158, 0.915], ["B", 0.1923, 0.5821, 0.4956], ["O", 0.9265, 0.2502, 0.8241], ["O", 0.1333, 0.1003, 0.4885], ["O", 0.94, 0.0612, 0.0574], ["O", 0.211, 0.2589, 0.2285], ["O", 0.2856, 0.2771, 0.4488], ["O", 0.0766, 0.99, 0.9039], ["O", 0.7426, 0.4159, 0.8629], ["O", 0.3174, 0.8598, 0.8057], ["B", 0.7197, 0.8861, 0.4843], ["Hf", 0.2155, 0.7231, 0.1608], ["O", 0.7523, 0.6047, 0.4087], ["O", 0.4502, 0.4293, 0.7527], ["O", 0.9475, 0.9569, 0.5807], ["B", 0.1227, 0.489, 0.1211], ["B", 0.9863, 0.9691, 0.987], ["O", 0.192, 0.6939, 0.5419], ["Hf", 0.4451, 0.5729, 0.3357], ["O", 0.4448, 0.159, 0.2755], ["O", 0.1761, 0.127, 0.024], ["O", 0.792, 0.6254, 0.056], ["Hf", 0.4697, 0.0313, 0.1064], ["B", 0.421, 0.8901, 0.8517], ["O", 0.1226, 0.6731, 0.004], ["O", 0.999, 0.5129, 0.1089], ["B", 0.5477, 0.4301, 0.0645], ["B", 0.9526, 0.7394, 0.3007], ["B", 0.3745, 0.3432, 0.7513], ["Hf", 0.7231, 0.5852, 0.8983], ["O", 0.8298, 0.4371, 0.2219], ["B", 0.2167, 0.2452, 0.8215], ["O", 0.0681, 0.7309, 0.7605], ["O", 0.3352, 0.7318, 0.0046], ["Hf", 0.9467, 0.7027, 0.0579], ["B", 0.9545, 0.6967, 0.7759], ["B", 0.9426, 0.4412, 0.1896], ["O", 0.3858, 0.3973, 0.2615], ["B", 0.6561, 0.9205, 0.2735], ["O", 0.1344, 0.0487, 0.2506], ["O", 0.1721, 0.9081, 0.5833], ["O", 0.7926, 0.2535, 0.9855], ["O", 0.0959, 0.5186, 0.4907], ["O", 0.9165, 0.1745, 0.2496], ["O", 0.6218, 0.1246, 0.0728], ["O", 0.5654, 0.6702, 0.214], ["O", 0.6096, 0.7516, 0.9607], ["O", 0.9065, 0.6396, 0.8691], ["O", 0.9851, 0.2923, 0.0273], ["O", 0.4354, 0.2004, 0.0308], ["O", 0.6009, 0.2758, 0.9163], ["O", 0.3626, 0.6282, 0.1934], ["Hf", 0.5484, 0.2998, 0.3168], ["O", 0.249, 0.8005, 0.3233], ["Hf", 0.484, 0.6521, 0.0505], ["Hf", 0.0261, 0.8046, 0.5769], ["Hf", 0.8705, 0.299, 0.3808], ["O", 0.7532, 0.9732, 0.2287], ["O", 0.1868, 0.4185, 0.0456], ["O", 0.9109, 0.1415, 0.4925], ["Hf", 0.0607, 0.1919, 0.1501], ["O", 0.3204, 0.0005, 0.1985], ["O", 0.3112, 0.0006, 0.4728], ["O", 0.8068, 0.4234, 0.4916], ["O", 0.4375, 0.4632, 0.0337], ["O", 0.0341, 0.202, 0.6491], ["O", 0.2891, 0.5264, 0.439], ["O", 0.1205, 0.3117, 0.7999], ["O", 0.2108, 0.1248, 0.8166], ["O", 0.94, 0.8622, 0.9939], ["B", 0.5587, 0.2255, 0.0263], ["B", 0.874, 0.0303, 0.5229], ["O", 0.7543, 0.5932, 0.6209], ["O", 0.7675, 0.9963, 0.4904], ["Hf", 0.1689, 0.4007, 0.3705], ["O", 0.5698, 0.3243, 0.1203], ["B", 0.0264, 0.256, 0.7549], ["O", 0.9673, 0.7617, 0.4192], ["B", 0.3762, 0.2951, 0.5279], ["B", 0.4349, 0.5381, 0.8044], ["Hf", 0.7208, 0.591, 0.2359], ["B", 0.6064, 0.7824, 0.8398], ["O", 0.3442, 0.2887, 0.647], ["O", 0.6543, 0.8674, 0.3841], ["O", 0.4848, 0.308, 0.4862], ["O", 0.8905, 0.7326, 0.677], ["B", 0.198, 0.0082, 0.5268], ["O", 0.3157, 0.304, 0.8522], ["O", 0.0431, 0.7365, 0.2169], ["Hf", 0.3125, 0.8099, 0.476], ["B", 0.205, 0.9745, 0.1781], ["O", 0.1769, 0.8885, 0.1062]]}, "run_times": ["r²SCAN and HSE06 on the channel in our DFT code, 2 runs (3 to 12 atoms): 17 to 235 s each on 16 vCPUs (AMD EPYC, Intel Xeon).", "melt, quench and vibrations of the glass with PET-MAD, 6 runs (116 atoms): 936 to 1,379 s each on 4 vCPUs (Intel Xeon).", "r²SCAN relaxation of the glass in our DFT code, 6 runs (116 atoms): 225 to 926 s each on 16 vCPUs (AMD EPYC).", "levels of the glass in our DFT code, once with HSE06 and twice with dielectric-dependent PBE0, 6 runs (116 atoms): 407 to 708 s each on 16 vCPUs (AMD EPYC, Intel Xeon).", "melt and quench of the film with PET-MAD, 16 runs (174 atoms): 967 to 1,529 s each on 4 vCPUs (Intel Xeon).", "relaxation of the sheet on the film with PET-MAD and D3, 16 runs (210 atoms): 500 to 803 s each on 4 vCPUs (AMD EPYC).", "r²SCAN+rVV10 relaxation of the stack in our DFT code, 16 runs (210 atoms): 131 to 244 s each on 16 vCPUs (AMD EPYC)."]}